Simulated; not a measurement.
{"formula": "K2AcNpTe4", "space_group": "P2/m", "property": "altermagnetism and spin splitting", "method": {"name": "r²SCAN+rVV10", "program": "dft", "known_error": "Its classing of a given order agreed with a second analysis for all 137 antiferromagnets in our tests, so it is as sure as the calculated order and structure."}, "notes": ["The values leave out spin–orbit coupling.", "The remaining notes are on the crystal's structure and ground state.", "A partly filled 5f shell has several states in r²SCAN, and a calculation can end in one that is up to 0.1 eV per atom above the lowest, with another gap and another ranking of the magnetic orders.", "The moments on neptunium are the spins alone, without the orbital moment, which opposes the spin and is usually as large or larger. The real moments on neptunium, and their order, may be quite different, or they may vanish.", "With moments on an open 5f shell, the gap in r²SCAN+rVV10 was typically one to two thirds of HSE06's in our tests, both without spin–orbit coupling, which may narrow them.", "With spin–orbit coupling a gap in r²SCAN+rVV10 is usually too narrow, so it needn't be nearer the real one than the gap without.", "r²SCAN+rVV10 can choose the wrong magnetic order, or give one to a crystal that really has none."], "values": {"is_altermagnet": false, "largest_spin_moment_within_a_sphere_μB": 3.87}, "structure": {"cell": {"a": 8.164, "b": 4.697, "c": 8.538, "beta": 108.43}, "sites": [["K", "1a", 0, 0, 0], ["K", "1e", 0.5, 0.5, 0], ["Ac", "1f", 0, 0.5, 0.5], ["Np", "1g", 0.5, 0, 0.5], ["Te", "2m", 0.2527, 0, 0.7252], ["Te", "2n", 0.2704, 0.5, 0.2809]], "relaxed_in": "r²SCAN+rVV10", "starting_structure": "a calculated one from the Alexandria database"}, "ground_state": {"method": "r²SCAN+rVV10", "program": "dft", "energy_above_hull_meV_per_atom": 0, "magnetic_order": "antiferromagnetic"}, "notes_on_the_results": {"notes": ["In the calculated order, spins are parallel out to 4.70 Å, and opposed in all of the Np–Np pairs at 8.16 Å and in all at 8.54 Å. The real crystal's pattern can be another.", "It isn't an altermagnet, since a translation takes one spin's atoms to the other's, which makes the two spins' bands the same at every k-point. None of the orders that were searched is one."]}}